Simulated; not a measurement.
{"formula": "CaHfNi10", "space_group": "Pmmm", "property": "relaxed structure and formation energy", "method": {"name": "r²SCAN", "program": "dft", "known_error": "On magnetic metals in our tests, it missed measured formation enthalpies by 0.08 eV per atom and volumes by 2% on average. Its competing phases and elements may have used any of our builds. Put on one zero, their energies agreed within 0.13 meV per atom in nine of ten, but about one magnetic run in fifty ended in another state."}, "notes": ["A learned potential took the relaxation's first steps, and DFT finished it. No distortion of lower symmetry was looked for, except any that an order of spins or orbitals brings, so the crystal may be unstable against one.", "The values with spin–orbit coupling rest on a further run, with no atom moved and the spins started along c. All the others leave it out.", "The hull is built from a list of measured and predicted phases of these elements, in the same method. Most of those were relaxed by a learned potential and then loosely by DFT, which in a few left the potential's cell as it was.", "In our tests the cohesive energies of 22 transition metals missed by 0.4 eV per atom on average, and a compound carries its elements' errors in proportion.", "The states at the Fermi level are averaged over about 0.1 eV.", "A label such as Ni1 counts that element's sites, in the structure's order.", "The formation energy is relative to fcc Ca, hcp Hf and ferromagnetic fcc Ni.", "Our list of phases has no other structure of this formula, so none was compared.", "r²SCAN can give a metal moments that are too large, or that the real one lacks, and can choose the wrong order."], "structure": {"cell": {"a": 3.903, "b": 4.776, "c": 8.275}, "sites": [["Ca", "1a", 0, 0, 0], ["Hf", "1g", 0, 0.5, 0.5], ["Ni", "1d", 0.5, 0, 0.5], ["Ni", "1f", 0.5, 0.5, 0], ["Ni", "2q", 0, 0, 0.341], ["Ni", "2r", 0, 0.5, 0.1775], ["Ni", "4v", 0.5, 0.2564, 0.2598]], "relaxed_in": "r²SCAN", "before_relaxation": {"source": "a calculated one from the Alexandria database", "space_group": "Pmmm", "cell": {"a": 3.957, "b": 4.822, "c": 8.336}, "sites": [["Ca", "1a", 0, 0, 0], ["Hf", "1g", 0, 0.5, 0.5], ["Ni", "1d", 0.5, 0, 0.5], ["Ni", "1f", 0.5, 0.5, 0], ["Ni", "2q", 0, 0, 0.3416], ["Ni", "2r", 0, 0.5, 0.1788], ["Ni", "4v", 0.5, 0.2561, 0.2598]]}}, "values": {"formation_energy_eV_per_atom": -0.172, "energy_above_hull_meV_per_atom": 33, "cohesive_energy_eV_per_atom": 4.75, "band_gap_eV": 0.0, "states_at_fermi_level_per_eV_per_atom": 0.75, "unenhanced_sommerfeld_coefficient_mJ_per_K2_per_mol_of_atoms": 1.76, "density_g_per_cm3": 8.67, "volume_Å3_per_atom": 12.86, "magnetic_order": "ferromagnetic", "kind_of_order_is_decided_in_this_method": true, "net_moment_μB_per_formula_unit": 3.91, "formation_energy_with_spin_orbit_eV_per_atom": -0.172, "band_gap_with_spin_orbit_eV": 0.0, "states_at_fermi_level_with_spin_orbit_per_eV_per_atom": 0.76, "dimensions_of_bonding": 3, "is_polar": false, "nearest_neighbours_Å": {"Ni–Ni": 2.33, "Hf–Ni": 2.67, "Ca–Ni": 2.8}, "neighbours": {"Ca": "18 Ni at 2.80 to 3.15 Å", "Hf": "18 Ni at 2.67 to 3.08 Å", "Ni1": "8 Ni (4 at 2.33 and 4 at 2.35 Å) and 4 Hf at 3.08 Å [icosahedron]", "Ni2": "8 Ni at 2.44 Å and 4 Ca at 3.08 Å [distorted icosahedron]", "Ni3": "9 Ni at 2.35 to 2.74 Å, 2 Hf at 2.73 Å and 1 Ca at 2.82 Å", "Ni4": "9 Ni (6 at 2.37 to 2.44 and 3 at 2.74 to 2.94 Å), 1 Hf at 2.67 Å and 2 Ca at 2.80 Å", "Ni5": "8 Ni at 2.33 to 2.45 Å, 2 Hf at 3.02 Å and 2 Ca at 3.15 Å [icosahedron]"}, "shortest_distances_of_other_pairs_Å": {"Ca–Ca": 3.9, "Hf–Hf": 3.9}, "lowest_mixture_of_other_formulas": [{"formula": "Ca2Ni7", "space_group": "R-3m", "share_of_atoms": 0.375, "formation_energy_eV_per_atom": -0.105, "structure_is_from": "the Materials Project"}, {"formula": "HfNi3", "space_group": "R-3m", "share_of_atoms": 0.333, "formation_energy_eV_per_atom": -0.498, "structure_is_from": "the Materials Project"}, {"formula": "Ni", "share_of_atoms": 0.292}], "energy_above_that_mixture_meV_per_atom": 33}, "notes_on_the_results": {"notes": ["The relaxed crystal is itself among the listed phases, one from Alexandria."]}, "run_times": {"relaxation_and_ground_state": ["The learned potential PET-OMat, first guess at the structure, which DFT may not use (12 atoms): 12 s on 4 vCPUs (AMD EPYC).", "r²SCAN single point, 3 runs (12 atoms): from 16 s (72 k-points, spin-polarised) to 35 s (576 k-points) on 4 vCPUs (AMD EPYC), summing to 67 s.", "r²SCAN single point, 10 runs (12 atoms, spin-polarised): from 10 s (280 k-points, light settings) to 23 s (576 k-points) on 16 vCPUs (AMD EPYC), summing to 2.3 min.", "r²SCAN relaxation, 2 runs (12 atoms, 252 k-points, 5 steps): 11 s and 22 s (spin-polarised) on 16 vCPUs (AMD EPYC).", "r²SCAN single point, 2 runs (12 atoms, 280 k-points, spin-polarised, light settings): 36 s to 7.1 min each on 16 vCPUs.", "r²SCAN single point with band energies (12 atoms, 576 k-points, bands at 254 k-points, spin-polarised): 43 s on 16 vCPUs (AMD EPYC).", "r²SCAN single point with density of states (12 atoms, 120 k-points, 960-point k-mesh for the density of states, spin-polarised): 23 s on 16 vCPUs (AMD EPYC).", "r²SCAN+SOC single point with density of states (12 atoms, 120 k-points, 960-point k-mesh for the density of states): 66 s on 16 vCPUs (AMD EPYC).", "Together these used 3.5 vCPU-hours."]}}